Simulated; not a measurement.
{"formula": "MnSb2Se4", "space_group": "C2/m", "property": "band gap", "method": {"name": "HSE06, without phonons or spin–orbit coupling, but for the values that name the coupling", "program": "dft", "known_error": "In our tests on eight chalcogenides of divalent manganese, HSE06 missed the measured gap by 0.3 eV on average, and was about 1 eV too narrow in the one oxide."}, "notes": ["Whether the gap is direct is judged in the zone of the magnetic cell, which is twice as large as the crystal's primitive cell and folds its bands.", "That is with the moments along c, and is only an estimate, since a magnet's band edges may be other states in the two methods.", "The remaining notes are on the crystal's structure and ground state.", "A non-collinear magnetic order, of which none was calculated, may be lower.", "r²SCAN+rVV10 can choose the wrong magnetic order, or give one to a crystal that really has none."], "values": {"band_gap_eV": 1.35, "gap_type": "indirect", "least_direct_gap_eV": 1.51, "band_gap_with_spin_orbit_eV": 1.29}, "measured": ["Measured: band gap 0.31 eV (powder, infrared diffuse reflectance)."], "structure": {"cell": {"a": 13.204, "b": 3.967, "c": 15.419, "beta": 115.08}, "sites": [["Mn", "2a", 0, 0, 0], ["Mn", "2c", 0, 0, 0.5], ["Sb", "4i", 0.2314, 0, 0.3757], ["Sb", "4i", 0.3565, 0, 0.132], ["Se", "4i", 0.0124, 0, 0.1731], ["Se", "4i", 0.1653, 0, 0.6775], ["Se", "4i", 0.3419, 0, 0.9571], ["Se", "4i", 0.3952, 0, 0.5505]], "relaxed_in": "r²SCAN+rVV10", "starting_structure": "a calculated one from the Materials Project"}, "ground_state": {"method": "r²SCAN+rVV10", "program": "dft", "energy_above_hull_meV_per_atom": 0, "band_gap_eV": 0.95, "band_gap_with_spin_orbit_eV": 0.89, "magnetic_order": "antiferromagnetic"}, "notes_on_the_results": {"notes": ["The gap with spin–orbit coupling is HSE06's, less the 0.06 eV that the coupling takes from the gap in r²SCAN+rVV10 on this structure."]}, "run_times": {"this_property": ["HSE06 single point with band energies (28 atoms, 15 k-points, bands at 9 k-points, spin-polarised): 94 s on 32 vCPUs (AMD EPYC).", "PBEsol+U single point (28 atoms, 4 k-points, spin-polarised): 17 s on 4 vCPUs (AMD EPYC).", "HSE06 single point (28 atoms, 15 k-points, spin-polarised): 7.8 min on 32 vCPUs (AMD EPYC).", "Together these used 5.0 vCPU-hours."]}}